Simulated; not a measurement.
{"series": "Loss of I from SiIₙH₄₋ₙ as a radical, in the gas", "what_changes": "the number of I ligands, n", "about": "These values are gathered from the members' own records, and the series may have further members that aren't given here. A pair of members is compared in the methods that have both. The methods disagree on it if two put it in opposite orders, each by more than any stated margin, and it's otherwise too close to tell if one is within that margin. Signs are counted likewise. A percentage is null where the mean size is within the margin. Agreement between methods doesn't show that they're right.", "quantities": [{"quantity": "the reaction's enthalpy at 298 K, in kJ/mol", "methods_and_checks": ["Single points, in Gaussian bases, on PBE0-D3(BJ) structures, with shared vibrational and spin–orbit terms. CCSD(T) is in a triple-zeta basis, with MP2's correction to quadruple zeta. A member may never have been made. The check that follows covers only the members that are marked as within it. On 36 measured main-group bond enthalpies (nearly all to H, halogens or alkyls, and none of them to Ga or In), ωB97M-V is off by a mean of 10 kJ/mol (3.1%), and passes the marks that were set beforehand."], "members": [{"member": "SiH3I", "note": "It's within the check.", "ωB97M-V": 300.9, "PBE0-D3(BJ)": 301.0, "r²SCAN-D4": 293.3, "ωB97M(2)": 308.7, "CCSD(T)": 303.2}, {"member": "SiH2I2", "note": "It's within the check.", "ωB97M-V": 292.3, "PBE0-D3(BJ)": 292.8, "r²SCAN-D4": 284.9, "ωB97M(2)": 302.0, "CCSD(T)": 296.9}, {"member": "SiI4", "note": "It's within the check.", "ωB97M-V": 262.9, "PBE0-D3(BJ)": 262.6, "r²SCAN-D4": 251.2, "ωB97M(2)": 275.0, "CCSD(T)": 269.9}], "agreement": {"margin": 4.0, "all methods": {"on_each_member's_sign": {"agree": 3, "disagree": 0}, "on_each_pair's_order": {"agree": 3, "disagree": 0}}, "PBE0-D3(BJ) against ωB97M-V": {"on_each_member's_sign": {"agree": 3, "disagree": 0}, "on_each_pair's_order": {"agree": 3, "disagree": 0}, "mean_difference": 0.1, "mean_absolute_difference_as_percent_of_the_mean_size": 0.1, "mean_absolute_difference_in_changes_between_members_as_percent_of_their_mean_size": 2.1}, "r²SCAN-D4 against ωB97M-V": {"on_each_member's_sign": {"agree": 3, "disagree": 0}, "on_each_pair's_order": {"agree": 3, "disagree": 0}, "mean_difference": -8.9, "mean_absolute_difference_as_percent_of_the_mean_size": 3.1, "mean_absolute_difference_in_changes_between_members_as_percent_of_their_mean_size": 11.3}, "ωB97M(2) against ωB97M-V": {"on_each_member's_sign": {"agree": 3, "disagree": 0}, "on_each_pair's_order": {"agree": 3, "disagree": 0}, "mean_difference": 9.87, "mean_absolute_difference_as_percent_of_the_mean_size": 3.5, "mean_absolute_difference_in_changes_between_members_as_percent_of_their_mean_size": 11.3}, "CCSD(T) against ωB97M-V": {"on_each_member's_sign": {"agree": 3, "disagree": 0}, "on_each_pair's_order": {"agree": 3, "disagree": 0}, "mean_difference": 4.63, "mean_absolute_difference_as_percent_of_the_mean_size": 1.6, "mean_absolute_difference_in_changes_between_members_as_percent_of_their_mean_size": 12.4}}}, {"quantity": "the length of the bond that breaks, in Å", "methods_and_checks": ["Relaxed in PBE0-D3(BJ), in the DFT code. On 33 measured gas-phase bond lengths, PBE0-D3(BJ) is off by a mean of 0.009 Å (0.5%), and passes the marks that were set beforehand."], "members": [{"member": "SiH3I", "PBE0-D3(BJ)": 2.44}, {"member": "SiH2I2", "PBE0-D3(BJ)": 2.431}, {"member": "SiI4", "PBE0-D3(BJ)": 2.431}]}]}